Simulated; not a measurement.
{"formula": "AcP2", "space_group": "Cc", "property": "relaxed structure and formation energy", "method": {"name": "r²SCAN+rVV10", "program": "dft", "known_error": "On compounds with a large volume per atom in our tests, it missed measured formation enthalpies by 0.06 eV per atom and volumes by 1.7% on average."}, "notes": ["A learned potential took the relaxation's first steps, and DFT finished it. No distortion of lower symmetry was looked for, except any that an order of spins or orbitals brings, so the crystal may be unstable against one.", "The values with spin–orbit coupling rest on a further run, with no atom moved. All the others leave it out.", "The hull is built from a list of measured and predicted phases of these elements, in the same method. Most of those were relaxed by a learned potential and then loosely by DFT, which in a few left the potential's cell as it was.", "A label such as Ac1 counts that element's sites, in the structure's order.", "The formation energy is relative to fcc Ac and black P (measured enthalpies usually start from red P or else from white P, which lies higher).", "Actinium has no stable isotope, so this crystal is radioactive."], "caution": "Some of these results are doubtful; see the notes after them.", "values": {"formation_energy_eV_per_atom": -1.245, "energy_above_hull_meV_per_atom": 0, "cohesive_energy_eV_per_atom": 4.89, "band_gap_eV": 0.83, "gap_is_direct": false, "least_direct_gap_eV": 1.11, "density_g_per_cm3": 6.35, "volume_Å3_per_atom": 25.2, "magnetic_order": "none", "formation_energy_with_spin_orbit_eV_per_atom": -1.241, "band_gap_with_spin_orbit_eV": 0.82, "least_direct_gap_with_spin_orbit_eV": 1.08, "dimensions_of_bonding": 3, "is_polar": true, "nearest_neighbours_Å": {"P–P": 2.19, "Ac–P": 3.04}, "neighbours": {"Ac1": "9 P at 3.07 to 3.51 Å [1 more P at 3.69 Å]", "Ac2": "9 P at 3.09 to 3.31 Å and 3 Ac (1 at 3.97, 1 at 4.06 and 1 at 4.15 Å)", "Ac3": "10 P at 3.08 to 3.58 Å and 1 Ac at 3.97 Å [1 more P at 4.21 Å]", "Ac4": "9 P at 3.04 to 3.34 Å", "P1, P2, P6 and P8": "1 P at 2.19 to 2.23 Å and 5 Ac at 3.07 to 3.31 Å", "P3, P4 and P5": "2 P at 2.19 to 2.33 Å (104 to 111° apart) and 4 Ac at 3.04 to 3.34 Å", "P7": "2 P at 2.22 Å (116° apart) and 5 Ac at 3.17 to 3.58 Å"}, "lowest_mixture_of_other_formulas": [{"formula": "AcP", "space_group": "Fm-3m", "share_of_atoms": 0.556, "formation_energy_eV_per_atom": -1.746, "structure_is_by_analogy": true}, {"formula": "AcP7", "space_group": "P2_1/c", "share_of_atoms": 0.444, "formation_energy_eV_per_atom": -0.552, "structure_is_by_analogy": true}], "energy_above_that_mixture_meV_per_atom": -30}, "structure": {"cell": {"a": 12.892, "b": 14.434, "c": 9.112, "beta": 134.51}, "sites": [["Ac", "4a", 0, 0.0359, 0], ["Ac", "4a", 0.101, 0.4562, 0.9136], ["Ac", "4a", 0.1732, 0.2301, 0.7484], ["Ac", "4a", 0.3754, 0.1898, 0.5518], ["P", "4a", 0.0576, 0.1359, 0.3482], ["P", "4a", 0.2042, 0.3806, 0.3225], ["P", "4a", 0.2909, 0.1307, 0.1413], ["P", "4a", 0.3101, 0.037, 0.9534], ["P", "4a", 0.3198, 0.3725, 0.6525], ["P", "4a", 0.3942, 0.3676, 0.1064], ["P", "4a", 0.4542, 0.2437, 0.2974], ["P", "4a", 0.4591, 0.1137, 0.9583]], "relaxed_in": "r²SCAN+rVV10", "before_relaxation": {"source": "a guess, made by putting other elements into another crystal's structure, and relaxing or resizing it with learned potentials", "space_group": "Cc", "cell": {"a": 12.989, "b": 14.602, "c": 9.181, "beta": 134.53}, "sites": [["Ac", "4a", 0, 0.0342, 0], ["Ac", "4a", 0.1016, 0.4589, 0.9137], ["Ac", "4a", 0.1721, 0.2316, 0.7455], ["Ac", "4a", 0.3799, 0.1905, 0.5528], ["P", "4a", 0.06, 0.1364, 0.3475], ["P", "4a", 0.2055, 0.3803, 0.3203], ["P", "4a", 0.2897, 0.1303, 0.1394], ["P", "4a", 0.3104, 0.0383, 0.9575], ["P", "4a", 0.3232, 0.3725, 0.6477], ["P", "4a", 0.3908, 0.3646, 0.1074], ["P", "4a", 0.4519, 0.2407, 0.2947], ["P", "4a", 0.454, 0.1128, 0.9529]]}}, "notes_on_the_results": {"notes": ["Through their 9 P, Ac1 and Ac4 each share faces with 5 Ac, edges with 6 Ac, and corners with 6 Ac. Through its 9 P, Ac2 shares faces with 5 Ac, edges with 5 Ac, and corners with 7 Ac. Through its 10 P, Ac3 shares faces with 7 Ac, edges with 5 Ac, and corners with 5 Ac.", "Learned potentials relaxed some other structures of this formula and put them higher, and DFT didn't calculate them, so one may still be lower. The nearest is in space group P2_1/c, and is estimated to lie about 40 meV per atom higher.", "The relaxed crystal is itself among the listed phases, one built by analogy with a form of LaP₂.", "No moments survive from a start with parallel spins.", "The band gap is indirect, from Γ to the zone-boundary point k = (0, 1, 0). The least direct gap lies at the zone-boundary point k = (0, 1, 0). Here k is in the reciprocal axes of the conventional cell.", "At its size, the gap in r²SCAN+rVV10 is typically 20 to 40% too narrow, by our tests, and can be under half the real one."]}, "run_times": {"relaxation_and_ground_state": ["The learned potential PET-MAD, first guess at the structure, which DFT may not use (24 atoms): 12 s on 4 vCPUs (AMD EPYC).", "r²SCAN+rVV10 single point, 4 runs (24 atoms): from 33 s (3×3×3 k-mesh) to 78 s (16 k-points, spin-polarised) on 16 vCPUs (Intel Xeon), summing to 4.0 min.", "r²SCAN+rVV10 relaxation (24 atoms, 36 k-points, 9 steps): 7.8 min on 16 vCPUs (Intel Xeon).", "r²SCAN+rVV10 single point with band energies, 2 runs (24 atoms, 48 k-points): 87 s (bands at 20 k-points) and 2.6 min (bands at 83 k-points) on 16 vCPUs (Intel Xeon).", "r²SCAN+rVV10+SOC single point with band energies (24 atoms, 3×3×3 k-mesh, bands at 11 k-points): 6.5 min on 16 vCPUs (Intel Xeon).", "Together these used 6.0 vCPU-hours."]}}